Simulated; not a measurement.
{"formula": "MoPt2Ag", "space_group": "P4/mmm", "property": "electric field gradients and quadrupole couplings", "method": {"name": "r²SCAN", "program": "dft", "known_error": "These runs use's own PAW data, which differ from the ground state's."}, "notes": ["The gradients are for atoms at rest. Vzz is the tensor's principal value of largest size. A coupling is the size of eQVzz/h, for the isotope's tabulated quadrupole moment Q (Stone, IAEA, INDC(NDS)-0833, 2021).", "Spin–orbit coupling is left out, which can move the gradients at and beside Pt. In our tests it moved some heavy elements' by next to nothing, and Bi's in Bi₂Se₃ by over half.", "We haven't compared a gradient at Pt with measurement, so the known error doesn't cover it."], "caution": "Some of these results are doubtful; see the notes after them.", "values": {"sites": {"Mo": {"Vzz_1e21_V_per_m2": 0.55, "asymmetry": 0.0, "isotope": "95Mo", "quadrupole_coupling_size_MHz": 0.294, "highest_NQR_line_MHz": 0.088}, "Pt": {"Vzz_1e21_V_per_m2": 5.53, "asymmetry": 0.0, "Vzz_axis": "along c"}, "Ag": {"Vzz_1e21_V_per_m2": 2.07, "asymmetry": 0.0}}}, "structure": {"cell": {"a": 2.799, "c": 8.002}, "sites": [["Mo", "1a", 0, 0, 0], ["Pt", "2h", 0.5, 0.5, 0.233], ["Ag", "1b", 0, 0, 0.5]], "relaxed_in": "r²SCAN", "starting_structure": "a calculated one from the Alexandria database"}, "ground_state": {"method": "r²SCAN", "program": "dft", "energy_above_hull_meV_per_atom": 48, "magnetic_order": "none"}, "notes_on_the_results": {"notes": ["By Löwdin's projections in the DFT code, Pt's d orbitals hold 8.94 electrons, and dxy + dx²−y² − (dxz + dyz)/2 − dz² is −0.03, with z along the axis of Vzz. These counts move charge from anions to cations, so they compare only between sites with like neighbours, and to about 0.03 electron. A positive imbalance makes Vzz more positive, but uneven p orbitals, which aren't counted, often outweigh it.", "The gradient at Pt is what is left of large parts that cancel.", "At Mo and Ag, a coarser mesh of k-points may change the gradient by up to a quarter, or by 0.04 × 10²¹ V/m² where it is small."]}, "run_times": {"this_property": ["r²SCAN single point with electric field gradients (4 atoms, 15,680 k-points): 1.7 min on 4 vCPUs (Intel Xeon).", "r²SCAN single point with electric field gradients on a coarser k-mesh as a check (4 atoms, 6,174 k-points): 31 s on 4 vCPUs (Intel Xeon).", "r²SCAN single point (4 atoms, 3,380 k-points): 26 s on 4 vCPUs (AMD EPYC).", "Together these used 10 vCPU-minutes."]}}